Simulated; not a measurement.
{"formula": "C11H17F3N2O2", "space_group": "P-1", "property": "electric field gradients and quadrupole couplings", "method": {"name": "r²SCAN+rVV10", "program": "dft", "known_error": "In our tests on 74 crystals, 83 quadrupole couplings of various elements lay typically 10% from the measured ones, and within 25% four times in five, though small ones can be far off."}, "notes": ["The gradients are for atoms at rest. Vzz is the tensor's principal value of largest size. A coupling is the size of eQVzz/h, for the isotope's tabulated quadrupole moment Q (Stone, IAEA, INDC(NDS)-0833, 2021). A site's number counts its element's sites in the structure's order.", "Our tests had no ²H, and no ¹⁴N in a molecule. Where water or a CH₃, NH₃ or NH₄ group turns, a measured coupling is an average, and can be far smaller.", "The remaining notes are on the crystal's structure and ground state.", "In a crystal of molecules, the gap in r²SCAN+rVV10 was typically 35 to 45% narrower than by G₀W₀ in our tests."], "caution": "Some of these results are doubtful; see the notes after them.", "values": {"sites": {"C1": {"Vzz_1e21_V_per_m2": 2.6, "asymmetry": 0.21}, "C2": {"Vzz_1e21_V_per_m2": 2.09, "asymmetry": 0.59}, "C3": {"Vzz_1e21_V_per_m2": -1.06, "asymmetry": 0.85}, "C4": {"Vzz_1e21_V_per_m2": 2.55, "asymmetry": 0.11}, "C5": {"Vzz_1e21_V_per_m2": -4.69, "asymmetry": 0.06}, "C6": {"Vzz_1e21_V_per_m2": 4.23, "asymmetry": 0.38}, "C7": {"Vzz_1e21_V_per_m2": 2.85, "asymmetry": 0.27}, "C8": {"Vzz_1e21_V_per_m2": 3.64, "asymmetry": 0.7}, "C9": {"Vzz_1e21_V_per_m2": 2.44, "asymmetry": 0.54}, "C10": {"Vzz_1e21_V_per_m2": -0.6, "asymmetry": 0.9}, "C11": {"Vzz_1e21_V_per_m2": -0.173, "asymmetry": 0.94}, "H1": {"Vzz_1e21_V_per_m2": 2.73, "asymmetry": 0.05, "isotope": "2H", "quadrupole_coupling_size_MHz": 0.188, "highest_NQR_line_MHz": 0.144}, "H2": {"Vzz_1e21_V_per_m2": 2.65, "asymmetry": 0.06, "isotope": "2H", "quadrupole_coupling_size_MHz": 0.183, "highest_NQR_line_MHz": 0.14}, "H3": {"Vzz_1e21_V_per_m2": 2.56, "asymmetry": 0.06, "isotope": "2H", "quadrupole_coupling_size_MHz": 0.177, "highest_NQR_line_MHz": 0.135}, "H4": {"Vzz_1e21_V_per_m2": 2.77, "asymmetry": 0.06, "isotope": "2H", "quadrupole_coupling_size_MHz": 0.191, "highest_NQR_line_MHz": 0.146}, "H5": {"Vzz_1e21_V_per_m2": 2.64, "asymmetry": 0.06, "isotope": "2H", "quadrupole_coupling_size_MHz": 0.182, "highest_NQR_line_MHz": 0.139}, "H6": {"Vzz_1e21_V_per_m2": 2.91, "asymmetry": 0.23, "isotope": "2H", "quadrupole_coupling_size_MHz": 0.201, "highest_NQR_line_MHz": 0.162}, "H7": {"Vzz_1e21_V_per_m2": 2.66, "asymmetry": 0.06, "isotope": "2H", "quadrupole_coupling_size_MHz": 0.184, "highest_NQR_line_MHz": 0.14}, "H8": {"Vzz_1e21_V_per_m2": 2.65, "asymmetry": 0.06, "isotope": "2H", "quadrupole_coupling_size_MHz": 0.183, "highest_NQR_line_MHz": 0.14}, "H9": {"Vzz_1e21_V_per_m2": 2.66, "asymmetry": 0.03, "isotope": "2H", "quadrupole_coupling_size_MHz": 0.184, "highest_NQR_line_MHz": 0.139}, "H10": {"Vzz_1e21_V_per_m2": 2.8, "asymmetry": 0.05, "isotope": "2H", "quadrupole_coupling_size_MHz": 0.193, "highest_NQR_line_MHz": 0.147}, "H11": {"Vzz_1e21_V_per_m2": 2.74, "asymmetry": 0.03, "isotope": "2H", "quadrupole_coupling_size_MHz": 0.189, "highest_NQR_line_MHz": 0.143}, "H12": {"Vzz_1e21_V_per_m2": 2.92, "asymmetry": 0.11, "isotope": "2H", "quadrupole_coupling_size_MHz": 0.202, "highest_NQR_line_MHz": 0.157}, "H13": {"Vzz_1e21_V_per_m2": 2.8, "asymmetry": 0.06, "isotope": "2H", "quadrupole_coupling_size_MHz": 0.194, "highest_NQR_line_MHz": 0.148}, "H14": {"Vzz_1e21_V_per_m2": 2.68, "asymmetry": 0.07, "isotope": "2H", "quadrupole_coupling_size_MHz": 0.185, "highest_NQR_line_MHz": 0.142}, "H15": {"Vzz_1e21_V_per_m2": 2.62, "asymmetry": 0.05, "isotope": "2H", "quadrupole_coupling_size_MHz": 0.181, "highest_NQR_line_MHz": 0.138}, "H16": {"Vzz_1e21_V_per_m2": 2.75, "asymmetry": 0.03, "isotope": "2H", "quadrupole_coupling_size_MHz": 0.19, "highest_NQR_line_MHz": 0.144}, "H17": {"Vzz_1e21_V_per_m2": 2.47, "asymmetry": 0.23, "isotope": "2H", "quadrupole_coupling_size_MHz": 0.171, "highest_NQR_line_MHz": 0.138}, "O1": {"Vzz_1e21_V_per_m2": -15.4, "asymmetry": 0.26, "isotope": "17O", "quadrupole_coupling_size_MHz": 9.53, "highest_NQR_line_MHz": 2.82}, "O2": {"Vzz_1e21_V_per_m2": 16.8, "asymmetry": 0.84, "isotope": "17O", "quadrupole_coupling_size_MHz": 10.4, "highest_NQR_line_MHz": 2.83}, "N1": {"Vzz_1e21_V_per_m2": -9.98, "asymmetry": 0.04, "Vzz_axis": "at 71° to its shortest bond (to C)", "isotope": "14N", "quadrupole_coupling_size_MHz": 4.93, "highest_NQR_line_MHz": 3.75}, "N2": {"Vzz_1e21_V_per_m2": -6.45, "asymmetry": 0.46, "Vzz_axis": "at 89° to the line to its nearest atom, an H", "isotope": "14N", "quadrupole_coupling_size_MHz": 3.19, "highest_NQR_line_MHz": 2.76}, "F1": {"Vzz_1e21_V_per_m2": 27.2, "asymmetry": 0.05}, "F2": {"Vzz_1e21_V_per_m2": 26.7, "asymmetry": 0.03}, "F3": {"Vzz_1e21_V_per_m2": 27.2, "asymmetry": 0.02}}}, "structure": {"cell": {"a": 7.013, "b": 8.238, "c": 11.05, "alpha": 87.43, "beta": 83.17, "gamma": 75.01}, "sites": [["C", "2i", 0.0591, 0.4295, 0.1635], ["C", "2i", 0.1587, 0.5969, 0.303], ["C", "2i", 0.254, 0.8865, 0.6436], ["C", "2i", 0.2649, 0.6107, 0.0871], ["C", "2i", 0.2663, 0.9663, 0.8559], ["C", "2i", 0.3187, 0.1857, 0.4082], ["C", "2i", 0.3292, 0.6491, 0.3497], ["C", "2i", 0.3648, 0.7903, 0.5339], ["C", "2i", 0.3803, 0.8552, 0.7497], ["C", "2i", 0.4231, 0.1015, 0.2903], ["C", "2i", 0.4309, 0.2385, 0.4895], ["H", "2i", 0.0246, 0.3494, 0.2397], ["H", "2i", 0.0768, 0.4729, 0.851], ["H", "2i", 0.0366, 0.7094, 0.2906], ["H", "2i", 0.1063, 0.3541, 0.0813], ["H", "2i", 0.1022, 0.5166, 0.372], ["H", "2i", 0.1043, 0.763, 0.489], ["H", "2i", 0.1153, 0.8508, 0.6692], ["H", "2i", 0.14, 0.7205, 0.0764], ["H", "2i", 0.2156, 1.0204, 0.6187], ["H", "2i", 0.2979, 0.5396, 0.003], ["H", "2i", 0.3222, 0.1343, 0.2199], ["H", "2i", 0.3506, 0.3037, 0.5707], ["H", "2i", 0.395, 0.6545, 0.0997], ["H", "2i", 0.392, 0.7289, 0.2828], ["H", "2i", 0.4483, 0.5378, 0.3662], ["H", "2i", 0.4503, 0.966, 0.3071], ["H", "2i", 0.4517, 0.3665, 0.2006], ["O", "2i", 0.1357, 0.2025, 0.4287], ["O", "2i", 0.4045, 0.688, 0.7911], ["N", "2i", 0.2189, 0.5027, 0.1896], ["N", "2i", 0.2533, 0.74, 0.4618], ["F", "2i", 0.0833, 0.9429, 0.8844], ["F", "2i", 0.2421, 0.1326, 0.8295], ["F", "2i", 0.3596, 0.9347, 0.9567]], "relaxed_in": "r²SCAN+rVV10", "starting_structure": "a measured one from the Crystallography Open Database"}, "ground_state": {"method": "r²SCAN+rVV10", "program": "dft", "energy_above_hull_meV_per_atom": 231, "magnetic_order": "none"}, "notes_on_the_results": {"notes": ["By Löwdin's projections, N1's p orbital along the axis of Vzz holds 1.62 electrons, and the two across it 1.14 each on average; N2's p orbital along the axis of Vzz holds 1.57 electrons, and the two across it 1.24 each on average. These counts move charge from anions to cations, so they compare only between sites with like neighbours, and to about 0.03 electron. In our tests such counts followed large changes of a gradient, but not always those of about 10%.", "Where the asymmetry is near 1, Vzz's sign and axis say little.", "The remaining notes are on the crystal's structure and ground state.", "Its volume ends 6% smaller than in the measured structure from which it began. The calculation leaves out thermal and zero-point expansion."]}, "run_times": {"this_property": ["r²SCAN+rVV10 single point with electric field gradients (70 atoms, 72 k-points): 23 s on 16 vCPUs (AMD EPYC).", "r²SCAN+rVV10 single point (70 atoms, 72 k-points): 71 s on 16 vCPUs (Intel Xeon).", "Together these used 25 vCPU-minutes."]}}